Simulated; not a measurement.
{"formula": "Zn4InGa", "space_group": "F-43m", "property": "orbital make-up of the electronic states", "method": {"name": "r²SCAN, with Löwdin's projections of the states", "program": "our DFT code", "known_error": "In our tests on 61 crystals, our DFT code and VASP agreed within 0.05 eV on a centre and 1 point on a share nine times in ten, but another choice of orbitals often changes a share by 10 to 60% of itself, and typically moves a centre by 0.1 eV, or by 0.3 for an early metal's d and 0.7 for a metal's p."}, "notes": ["Our DFT code projects the states on free atoms' orbitals, made orthogonal by Löwdin's method, and our own script averages over energy, so counts and shares are approximate.", "A shell's centre is the mean energy of the middle 80% of its filled states, over all its element's atoms, and its marks are the means around their 10% and 90% points. Its count includes its share of the bonds, so a formally empty shell has one too.", "In our tests against measurement (in arXiv:1505.05245 and arXiv:2007.11150), r²SCAN put the d states of Zn and Cd 1.6 to 3.2 eV too high.", "Energies are from the Fermi level, and states are counted down to −17 eV. A shell may have gaps between its marks, so its centre is a mean and needn't be a level. Weight in a distant band can pull a mark far out, and the centre too.", "Densities of states are of both spins, and are converged to about 5%, except beside narrow peaks and in dips. Those at the Fermi level are averaged over about 0.1 eV, so beside a steep edge they take in its tail.", "These states are calculated without spin–orbit coupling, which would split In 5p."], "caution": "Some of these results are doubtful; see the notes after them.", "values": {"filled_shells": {"Zn 3d": {"electrons_per_atom": 10.0, "centre_eV": -8.06, "lower_mark_eV": -8.6, "upper_mark_eV": -7.6}, "In 5s": {"electrons_per_atom": 1.5, "centre_eV": -5.3, "lower_mark_eV": -9.4, "upper_mark_eV": -1.0}, "In 5p": {"electrons_per_atom": 2.7, "centre_eV": -4.2, "lower_mark_eV": -8.7, "upper_mark_eV": -0.9}, "Ga 4s": {"electrons_per_atom": 1.6, "centre_eV": -5.31, "lower_mark_eV": -9.4, "upper_mark_eV": -1.2}, "Ga 4p": {"electrons_per_atom": 2.6, "centre_eV": -3.91, "lower_mark_eV": -8.5, "upper_mark_eV": -0.7}}, "states_at_the_fermi_level_per_eV_per_atom": 0.32, "mean_states_per_eV_per_atom_in_ranges_from_the_fermi_level": {"−1.5 to 0 eV": 0.29, "−0.3 to 0 eV": 0.31, "0 to 0.3 eV": 0.34, "0 to 1.5 eV": 0.35}, "shares_at_the_fermi_level_percent": {"Ga 4p": 19, "In 5p": 16, "In 5s": 8, "Ga 4s": 6, "Zn 3d": 2, "the rest": 50}, "states_at_the_fermi_level_per_eV_per_atom_of_its_element": {"Zn 3d": 0.01, "In 5s": 0.15, "In 5p": 0.3, "Ga 4s": 0.12, "Ga 4p": 0.37}}, "structure": {"cell": {"a": 7.423}, "sites": [["Zn", "16e", 0.6246, 0.6246, 0.6246], ["In", "4a", 0, 0, 0], ["Ga", "4c", 0.25, 0.25, 0.25]], "relaxed_in": "r²SCAN", "starting_structure": "a calculated one from the Alexandria database"}, "ground_state": {"method": "r²SCAN", "program": "our DFT code", "energy_above_hull_meV_per_atom": 120, "magnetic_order": "none"}, "notes_on_the_results": {"notes": ["Within 1.5 eV of the Fermi level the density of states, per eV and atom and averaged over about 0.1 eV, is highest (0.38) at +0.70 eV. Within 1.5 eV of the Fermi level it is lowest (0.24) at −1.40 eV.", "The rest of the states lies in shells that aren't named, such as most elements' outer s, or in no orbital, as between the atoms. At the Fermi level it is so large that the named shells are a poor description. Most metals' empty p shells aren't projected on, so their neighbours' counts and shares take in part of that weight."]}, "run_times": {"this_property": ["Our DFT code, r²SCAN single point with density of states (6 atoms, 8×8×8 k-mesh, 15×15×15 k-mesh for the density of states): 21 s on 4 vCPUs (AMD EPYC)."]}}